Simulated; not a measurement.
{"formula": "Ca2Mg2Zn", "space_group": "C2/c", "property": "electric field gradients and quadrupole couplings", "method": {"name": "r²SCAN", "program": "dft", "known_error": "In our tests on 74 crystals, 83 quadrupole couplings of various elements lay typically 10% from the measured ones, and within 25% four times in five, though small ones can be far off."}, "notes": ["The gradients are for atoms at rest. Vzz is the tensor's principal value of largest size. A coupling is the size of eQVzz/h, for the isotope's tabulated quadrupole moment Q (Stone, IAEA, INDC(NDS)-0833, 2021)."], "caution": "Some of these results are doubtful; see the notes after them.", "values": {"sites": {"Ca": {"Vzz_1e21_V_per_m2": 0.56, "asymmetry": 0.56, "isotope": "43Ca", "quadrupole_coupling_size_MHz": 0.557, "highest_NQR_line_MHz": 0.116}, "Mg": {"Vzz_1e21_V_per_m2": 0.7, "asymmetry": 0.76, "isotope": "25Mg", "quadrupole_coupling_size_MHz": 3.37, "highest_NQR_line_MHz": 0.929}, "Zn": {"Vzz_1e21_V_per_m2": -2.42, "asymmetry": 0.01, "Vzz_axis": "at 67° to its shortest bond (to Mg)", "isotope": "67Zn", "quadrupole_coupling_size_MHz": 7.15, "highest_NQR_line_MHz": 2.15}}}, "structure": {"cell": {"a": 11.239, "b": 6.733, "c": 7.669, "beta": 109.09}, "sites": [["Ca", "8f", 0.1601, 0.0905, 0.1392], ["Mg", "8f", 0.0986, 0.3833, 0.4609], ["Zn", "4e", 0, 0.7291, 0.25]], "relaxed_in": "r²SCAN", "starting_structure": "a calculated one from the Alexandria database"}, "ground_state": {"method": "r²SCAN", "program": "dft", "energy_above_hull_meV_per_atom": 59, "magnetic_order": "none"}, "notes_on_the_results": {"notes": ["At Ca and Mg, a coarser mesh of k-points may change the gradient by up to a quarter, or by 0.04 × 10²¹ V/m² where it is small."]}, "run_times": {"this_property": ["r²SCAN single point with electric field gradients, 2 runs (10 atoms): 17 s (700 k-points) and 33 s (1,536 k-points) on 16 vCPUs (Intel Xeon)."]}}